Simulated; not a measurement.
{"formula": "LaFeO3", "space_group": "Pnma", "property": "band gap and magnetic moments under pressure", "method": {"name": "r²SCAN+U (U = 2.5 eV on Fe), from cells of slightly less and more volume with the shape and atoms relaxed, at 0 K", "program": "dft", "known_error": "In our tests of r²SCAN on nine mostly stiff crystals without moments, the gap's dE/d ln V was on average 1.0 eV from the measured one and its dE/dP 7 meV per GPa, though a soft crystal's error per GPa can be many times that, and those tests say nothing of a magnet's slopes."}, "notes": ["The remaining notes are on the crystal's structure and ground state.", "In our tests on oxides, the gap in r²SCAN with a U missed measured ones by 0.5 eV on average, and was about as often too wide as too narrow.", "r²SCAN+U can choose the wrong magnetic order, or give one to a crystal that really has none."], "caution": "Some of these results are doubtful; see the notes after them.", "structure": {"cell": {"a": 5.588, "b": 7.869, "c": 5.557}, "sites": [["La", "4c", 0.0328, 0.25, 0.4928], ["Fe", "4a", 0, 0, 0], ["O", "4c", 0.4838, 0.25, 0.5769], ["O", "8d", 0.2154, 0.541, 0.716]], "relaxed_in": "r²SCAN+U (U = 2.5 eV on Fe)", "starting_structure": "a measured one from the Crystallography Open Database"}, "values": {"gap_slope_with_pressure_meV_per_GPa": 0.2, "gap_slope_with_log_volume_eV": -0.03, "least_direct_gap_slope_with_log_volume_eV": -0.05, "log_moment_slope_with_log_volume": 0.12, "hydrostatic_bulk_modulus_GPa": 175}, "measured": ["The measured bulk modulus is 170 GPa, at 290 K, by high-pressure neutron diffraction, on a polycrystal (Capone et al., Physica Status Solidi (B) Basic Research, 2021).", "A bulk modulus that is fitted to volumes under pressure depends on how fast the fit lets it rise with pressure, and can be off by several per cent. At room temperature it also tends to lie below its value at 0 K.", "Measured: bulk modulus 172 GPa (high-pressure diffraction).", "Measured: bulk modulus 175 GPa (powder, 110 K, high-pressure neutron diffraction to 6.4 GPa)."], "ground_state": {"method": "r²SCAN+U", "program": "dft", "energy_above_hull_meV_per_atom": 0, "band_gap_eV": 2.69, "magnetic_order": "antiferromagnetic"}, "notes_on_the_results": {"notes": ["With 2% less and more volume (steps of 0.02 in ln V), and the shape and atoms relaxed, in the same magnetic order, the pressure changes by +3.65 and −3.34 GPa, which is a bulk modulus of 175 GPa. Each 1% of volume changes a by 0.42%, b by 0.33% and c by 0.24%.", "The r²SCAN+U gap changes by −2 meV when squeezed and by −4 meV when stretched, so dE/d ln V is −0.03 eV and dE/dP is 0.2 meV per GPa. The two sides differ, so that slope is rough.", "The least direct gap changes by −2 meV when squeezed and by −4 meV when stretched, so its dE/d ln V is −0.05 eV and its dE/dP is 0.3 meV per GPa. The two sides differ, so that slope is rough.", "The integral of the spin density's size, which is 0.88 μB per atom, changes by −0.24% when squeezed and by +0.23% when stretched, so d ln m/d ln V is 0.12.", "A slope of under 1 eV in the volume is within the method's error, so even its sign is unsure."]}, "run_times": {"this_property": ["r²SCAN+U relaxation in a fixed cell, 6 runs (20 atoms, 150 k-points, spin-polarised): from 23 s (2 steps) to 45 s (4 steps) on 16 vCPUs (AMD EPYC), summing to 3.3 min.", "r²SCAN+U single point with band energies, 3 runs (20 atoms, 150 k-points, spin-polarised): from 21 s to 26 s (both of those: bands at 47 k-points) on 16 vCPUs (AMD EPYC), summing to 72 s.", "Together these used 72 vCPU-minutes."]}}